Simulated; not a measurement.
{"formula": "YNi2In", "space_group": "Pmma", "property": "relaxed structure and formation energy", "method": {"name": "r²SCAN", "program": "dft", "known_error": "On alloys and other crystals with few anions or none in our tests, it missed measured formation enthalpies by 0.05 eV per atom and volumes by 1.5% on average. Its competing phases and elements may have used any of our builds. Put on one zero, their energies agreed within 0.13 meV per atom in nine of ten, but about one magnetic run in fifty ended in another state."}, "notes": ["A learned potential took the relaxation's first steps, and DFT finished it. No distortion of lower symmetry was looked for, except any that an order of spins or orbitals brings, so the crystal may be unstable against one.", "The hull is built from a list of measured and predicted phases of these elements, in the same method. Most of those were relaxed by a learned potential and then loosely by DFT, which in a few left the potential's cell as it was.", "In our tests the cohesive energies of 22 transition metals missed by 0.4 eV per atom on average, and a compound carries its elements' errors in proportion.", "The states at the Fermi level are averaged over about 0.1 eV.", "A label such as Ni1 counts that element's sites, in the structure's order.", "The formation energy is relative to hcp Y (ferromagnetic in r²SCAN, unlike the real metal; the moments lower that metal by about 40 meV per Y atom), ferromagnetic fcc Ni and tetragonal In."], "structure": {"cell": {"a": 5.063, "b": 3.987, "c": 6.988}, "sites": [["Y", "2e", 0.25, 0, 0.2692], ["Ni", "2b", 0, 0.5, 0], ["Ni", "2e", 0.25, 0, 0.8902], ["In", "2f", 0.25, 0.5, 0.6495]], "relaxed_in": "r²SCAN", "before_relaxation": {"source": "a calculated one, made by putting other elements into a structure from the Materials Project or the Crystallography Open Database and relaxing it with the learned potential PET-OMat", "space_group": "Pmma", "cell": {"a": 5.09, "b": 4.022, "c": 6.99}, "sites": [["Y", "2e", 0.25, 0, 0.2716], ["Ni", "2b", 0, 0.5, 0], ["Ni", "2e", 0.25, 0, 0.89], ["In", "2f", 0.25, 0.5, 0.6469]]}}, "values": {"formation_energy_eV_per_atom": -0.466, "energy_above_hull_meV_per_atom": 0, "cohesive_energy_eV_per_atom": 4.42, "band_gap_eV": 0.0, "states_at_fermi_level_per_eV_per_atom": 0.69, "unenhanced_sommerfeld_coefficient_mJ_per_K2_per_mol_of_atoms": 1.62, "density_g_per_cm3": 7.56, "volume_Å3_per_atom": 17.63, "magnetic_order": "none", "dimensions_of_bonding": 3, "is_polar": false, "nearest_neighbours_Å": {"Ni–Ni": 2.48, "Ni–In": 2.61, "Y–Ni": 2.65}, "neighbours": {"Y": "7 Ni (1 at 2.65, 2 at 2.77 and 4 at 3.02 Å) and 6 In (4 at 3.27 and 2 at 3.32 Å)", "Ni1": "6 Ni (4 at 2.48 and 2 at 2.53 Å), 2 In at 2.76 Å and 4 Y at 3.02 Å", "Ni2": "6 Ni (4 at 2.48 and 2 at 2.96 Å), 2 In at 2.61 Å and 3 Y (1 at 2.65 and 2 at 2.77 Å)", "In": "4 Ni (2 at 2.61 and 2 at 2.76 Å), 6 Y (4 at 3.27 and 2 at 3.32 Å) and 2 In at 3.28 Å"}, "shortest_distances_of_other_pairs_Å": {"Y–Y": 3.99}, "lowest_mixture_of_other_formulas": [{"formula": "Y3Ni2In4", "space_group": "P-6", "share_of_atoms": 0.441, "formation_energy_eV_per_atom": -0.593, "structure_is_by_analogy": true}, {"formula": "YNi4In", "space_group": "F-43m", "share_of_atoms": 0.324, "formation_energy_eV_per_atom": -0.362, "structure_is_by_analogy": true}, {"formula": "Y5Ni19", "space_group": "R-3m", "share_of_atoms": 0.235, "formation_energy_eV_per_atom": -0.325, "structure_is_by_analogy": true}], "energy_above_that_mixture_meV_per_atom": -11}, "notes_on_the_results": {"notes": ["Learned potentials relaxed some other structures of this formula and put them higher, and DFT didn't calculate them. The nearest are in space groups P6_3/mmc and Fm-3m, and are estimated to lie about 70 and 110 meV per atom higher.", "The relaxed crystal is itself among the listed phases, one built by analogy with a form of NdNi₂In.", "No lower state came from starting with parallel or opposed spins. The first, coarse run had moments, which died in the relaxation."]}, "run_times": {"relaxation_and_ground_state": ["r²SCAN single point, 9 runs (8 atoms): from 7 s (224 k-points, light settings) to 27 s (224 k-points, spin-polarised, light settings) on 4 vCPUs (AMD EPYC), summing to 2.2 min.", "r²SCAN single point, 3 runs (16 atoms, spin-polarised, light settings): from 13 s (112 k-points) to 27 s (120 k-points) on 16 vCPUs, summing to 59 s.", "r²SCAN relaxation, 3 runs (8 atoms): from 9 s to 14 s (both of those: 280 k-points, spin-polarised, 5 steps) on 16 vCPUs (AMD EPYC), summing to 36 s.", "r²SCAN single point with band energies (8 atoms, 300 k-points, bands at 290 k-points): 11 s on 16 vCPUs (AMD EPYC).", "Together these used 37 vCPU-minutes."]}}